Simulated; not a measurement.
{"formula": "NaTlCeCl6", "space_group": "P-31c", "property": "refractive index and optical absorption", "method": {"name": "r²SCAN+rVV10 by independent particles, moved to HSE06's gap, without excitons, local fields, phonons or spin–orbit coupling", "program": "dft", "known_error": "In our tests on 54 crystals with direct gaps over 1.2 eV, it missed the refractive index measured below the gap by 3% on average, while Abbe numbers were about a quarter too high, and absorption near the edge was often only half the measured."}, "notes": ["The onsets share the error of HSE06's gap. In our three tests on gaps that end in an empty f level, HSE06 without spin–orbit coupling lay 0 to 1.1 eV above the measured optical gap.", "In our tests on five halides of Tl or Pb, HSE06's gap with the coupling was 0.4 to 1.0 eV narrower than the measured one.", "The remaining notes are on the crystal's structure and ground state.", "Without spin–orbit coupling, the gap in r²SCAN+rVV10 of a halide of Tl or Pb is typically about 10% too narrow."], "caution": "Some of these results are doubtful; see the notes after them.", "values": {"refractive_index_at_long_wavelengths": 1.88, "electronic_permittivity": 3.52, "refractive_index_at_589_nm": 2.06, "refractive_index_at_589_nm_by_polarisation": {"across c": 2.05, "along c": 2.09}, "birefringence_at_long_wavelengths": 0.001, "birefringence_at_589_nm": 0.043, "abbe_number": null, "onset_of_direct_absorption_at_1_per_μm_eV": 2.26, "onset_above_band_gap_eV": 0.2, "onset_of_direct_absorption_at_10_per_μm_eV": 2.56, "direct_absorption_at_589_nm_per_μm": 0.021, "efficiency_of_an_ideal_solar_cell_0.5_μm_thick_by_direct_absorption_percent": 14.8}, "structure": {"cell": {"a": 7.074, "c": 12.886}, "sites": [["Na", "2c", "1/3", "2/3", 0.25], ["Tl", "2b", 0, 0, 0], ["Ce", "2d", "2/3", "1/3", 0.25], ["Cl", "12i", 0.015, 0.3772, 0.6329]], "relaxed_in": "r²SCAN+rVV10", "starting_structure": "a calculated one from the Alexandria database"}, "ground_state": {"method": "r²SCAN+rVV10", "program": "dft", "energy_above_hull_meV_per_atom": 36, "magnetic_order": "none"}, "notes_on_the_results": {"notes": ["Every transition is moved up by 1.10 eV, which makes the least direct gap 2.06 eV, as in HSE06. That is also its band gap.", "The transition across r²SCAN+rVV10's least direct gap, at Γ, is forbidden or nearly so: its Kane energy 2|p|²/m is under 0.01 eV. No transition at that point up to 3.0 eV higher has a mean Kane energy of 1 eV.", "Some polarisation reaches 1 per μm at 2.22 eV, and at 2.36 eV all of them do, a spread of 0.14 eV. By axis, it is first reached at 2.36 eV across c and 2.22 eV along c.", "Up to 9 eV, the mean ε₂, smoothed by 0.1 eV, has 6 peaks, of which the lowest in energy and the most prominent are 2.2 at 2.7 eV, 1.9 at 5.3 eV, 2.0 at 6.3 eV and 5.6 at 7.6 eV.", "Light of 589 nm lies above the direct gap, so the index there is the real part of a complex one, which we haven't tested and which can change fast with the wavelength. The mean index rises by 0.4899 from 656 to 486 nm, for an Abbe number of 2.2, which doesn't count, since the crystal absorbs at or near those wavelengths.", "Sunlight (AM1.5G) offers 13.3 mA/cm² above the band gap of 2.06 eV, of which a film 500 nm thick on a mirror, with no reflection at its front, absorbs 9.2. With only the radiative loss of a perfect absorber with that gap, a film's efficiency would be 14.8%. That is as uncertain as the absorption near the edge.", "The shift exceeds the gap that it corrects, so the strength of the absorption near the edge is uncertain. If p, d or f levels of Tl form a band edge, spin–orbit coupling mixes them, which can brighten a weak or forbidden transition, though not one that parity forbids, and can shrink the spread between polarisations. r²SCAN+rVV10 misplaces the f levels of Ce, so the transitions from or to them are unreliable.", "Spin–orbit coupling, which is left out, narrows the least direct gap by 0.13 eV, and may move the onsets by as much."]}, "run_times": {"this_property": ["HSE06 single point with band energies (18 atoms, 48 k-points, bands at 3 k-points): 4.9 min on 32 vCPUs (Intel Xeon).", "r²SCAN+rVV10 single point with independent-particle optics (18 atoms, 75 k-points, 197 bands, k·p interpolation between the k-points): 2.7 min on 4 vCPUs (Intel Xeon).", "r²SCAN+rVV10 single point with independent-particle optics (18 atoms, 75 k-points, 1 k-point for the optics, 53 empty bands): 25 s on 16 vCPUs (AMD EPYC).", "Together these used 2.9 vCPU-hours."]}}